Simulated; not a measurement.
{"formula": "Sr2IrPd3Sn4", "space_group": "P-4m2", "property": "relaxed structure and formation energy", "method": {"name": "r²SCAN", "program": "dft", "known_error": "On alloys and other crystals with few anions or none in our tests, it missed measured formation enthalpies by 0.05 eV per atom and volumes by 1.5% on average. Its competing phases and elements may have used any of our builds. Put on one zero, their energies agreed within 0.13 meV per atom in nine of ten, but about one magnetic run in fifty ended in another state."}, "notes": ["A learned potential took the relaxation's first steps, and DFT finished it. No distortion of lower symmetry was looked for, except any that an order of spins or orbitals brings, so the crystal may be unstable against one.", "The values with spin–orbit coupling rest on a further run, with no atom moved. All the others leave it out.", "The hull is built from a list of measured and predicted phases of these elements, in the same method. Most of those were relaxed by a learned potential and then loosely by DFT, which in a few left the potential's cell as it was.", "In our tests the cohesive energies of 22 transition metals missed by 0.4 eV per atom on average, and a compound carries its elements' errors in proportion.", "The states at the Fermi level are averaged over about 0.1 eV.", "A label such as Pd1 counts that element's sites, in the structure's order.", "Our list of phases has no other structure of this formula, so none was compared.", "r²SCAN puts grey tin, the reference for Sn, about 0.1 eV per atom too far below white tin, the metal (against the real difference in Mehl et al., arXiv:2010.07168). So a metal's formation energy can be about 0.1 eV too high for each Sn atom, as our fit to measured intermetallics also finds, with a wide scatter. That changes its energy above the hull only where elemental Sn is a competing phase."], "values": {"formation_energy_eV_per_atom": -0.68, "energy_above_hull_meV_per_atom": 18, "cohesive_energy_eV_per_atom": 4.29, "band_gap_eV": 0.0, "states_at_fermi_level_per_eV_per_atom": 0.51, "unenhanced_sommerfeld_coefficient_mJ_per_K2_per_mol_of_atoms": 1.2, "density_g_per_cm3": 8.41, "volume_Å3_per_atom": 22.92, "magnetic_order": "none", "formation_energy_with_spin_orbit_eV_per_atom": -0.673, "band_gap_with_spin_orbit_eV": 0.0, "states_at_fermi_level_with_spin_orbit_per_eV_per_atom": 0.51, "dimensions_of_bonding": 3, "is_polar": false, "nearest_neighbours_Å": {"Ir–Sn": 2.65, "Pd–Sn": 2.65, "Sr–Pd": 3.47}, "neighbours": {"Sr": "6 Pd (4 at 3.47 and 2 at 3.55 Å), 8 Sn (4 at 3.49 and 4 at 3.63 Å) and 2 Ir at 3.55 Å [1 more Sn at 4.10 Å]", "Ir": "4 Sn at 2.65 Å, 4 Pd at 3.21 Å and 4 Sr at 3.55 Å", "Pd1": "4 Sn at 2.65 Å, 4 Ir at 3.21 Å and 4 Sr at 3.55 Å", "Pd2": "5 Sn (1 at 2.68 and 4 at 2.73 Å) and 4 Sr at 3.47 Å", "Sn1 and Sn2": "4 Pd at 2.73 Å, 4 Sn at 3.21 Å and 4 Sr at 3.63 Å [distorted cuboctahedron]", "Sn3": "2 Ir at 2.65 Å, 3 Pd (2 at 2.65 and 1 at 2.68 Å) and 4 Sr at 3.49 Å [1 more Sr at 4.10 Å]"}, "lowest_mixture_of_other_formulas": [{"formula": "SrPd2Sn2", "space_group": "P2_1/m", "share_of_atoms": 0.5, "formation_energy_eV_per_atom": -0.747, "structure_is_from": "OQMD"}, {"formula": "SrIrPdSn2", "space_group": "P4/nmm", "share_of_atoms": 0.5, "formation_energy_eV_per_atom": -0.65, "structure_is_from": "OQMD"}], "energy_above_that_mixture_meV_per_atom": 18}, "structure": {"cell": {"a": 4.541, "c": 11.115}, "sites": [["Sr", "2g", 0, 0.5, 0.2455], ["Ir", "1a", 0, 0, 0], ["Pd", "1b", 0.5, 0.5, 0], ["Pd", "2g", 0, 0.5, 0.6357], ["Sn", "1c", 0.5, 0.5, 0.5], ["Sn", "1d", 0, 0, 0.5], ["Sn", "2g", 0, 0.5, 0.8766]], "relaxed_in": "r²SCAN", "before_relaxation": {"source": "a calculated one from the Alexandria database", "space_group": "P-4m2", "cell": {"a": 4.546, "c": 11.316}, "sites": [["Sr", "2g", 0, 0.5, 0.2464], ["Ir", "1a", 0, 0, 0], ["Pd", "1b", 0.5, 0.5, 0], ["Pd", "2g", 0, 0.5, 0.6372], ["Sn", "1c", 0.5, 0.5, 0.5], ["Sn", "1d", 0, 0, 0.5], ["Sn", "2g", 0, 0.5, 0.8749]]}}, "notes_on_the_results": {"notes": ["The formation energy is relative to fcc Sr (ferromagnetic in r²SCAN, unlike the real metal; the moments lower that metal by about 8 meV per Sr atom), fcc Ir, fcc Pd (ferromagnetic in r²SCAN, unlike the real metal; the moments lower that metal by about 10 meV per Pd atom) and grey Sn.", "No lower state came from starting with parallel or opposed spins."]}, "run_times": {"relaxation_and_ground_state": ["The learned potential PET-MAD, first guess at the structure, which DFT may not use (10 atoms): 16 s on 4 vCPUs (AMD EPYC).", "r²SCAN single point, 6 runs (10 atoms): from 14 s (144 k-points, light settings) to 32 s (144 k-points, spin-polarised, light settings) on 4 vCPUs (AMD EPYC), summing to 2.6 min.", "r²SCAN single point, 3 runs (20 atoms, 72 k-points, spin-polarised, light settings): 16 to 21 s each on 16 vCPUs (AMD EPYC), summing to 56 s.", "r²SCAN relaxation (10 atoms, 192 k-points, 6 steps): 18 s on 16 vCPUs (AMD EPYC).", "r²SCAN single point with band energies (10 atoms, 196 k-points, bands at 121 k-points): 17 s on 16 vCPUs (AMD EPYC).", "r²SCAN single point with density of states (10 atoms, 147 k-points, 1,176-point k-mesh for the density of states): 11 s on 16 vCPUs (AMD EPYC).", "r²SCAN+SOC single point with density of states (10 atoms, 147 k-points, 1,176-point k-mesh for the density of states): 44 s on 16 vCPUs (AMD EPYC).", "Together these used 51 vCPU-minutes."]}}